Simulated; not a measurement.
{"formula": "CaGa2O4", "space_group": "Ama2", "property": "electronic permittivity and Born charges", "method": {"name": "HSE06 perturbation theory, with the ions held, on the structure from r²SCAN", "program": "dft", "known_error": "In our tests of HSE06 on 19 crystals without moments, the electronic permittivity was typically 2% from the measured one, and at worst 35% too low."}, "notes": ["The indices and the reflectance, at normal incidence, hold well below the gap and above the vibrations, and the polarisability is by Clausius and Mossotti's relation. A single permittivity is a mean over directions, and the single index and the reflectance follow from the mean electronic permittivity. The principal indices are listed lowest first, and the birefringence is their spread.", "Tensors have x along a and y in the plane of a and b, and a Born tensor is that of the atom at its site's listed position, with a row for each direction of the field. An element's sites are numbered in the structure's order.", "The remaining notes are on the crystal's structure and ground state.", "The gap in r²SCAN is typically 20 to 30% too narrow, by our tests."], "caution": "Some of these results are doubtful; see the notes after them.", "structure": {"cell": {"a": 8.401, "b": 8.631, "c": 5.279}, "sites": [["Ca", "4b", 0.25, 0.0184, 0], ["Ga", "8c", 0.0525, 0.1807, 0.4501], ["O", "4a", 0, 0, 0.2836], ["O", "4b", 0.25, 0.2362, 0.323], ["O", "8c", 0.0662, 0.1675, 0.7941]], "relaxed_in": "r²SCAN", "starting_structure": "a calculated one from the Open Quantum Materials Database"}, "values": {"electronic_permittivity": 3.04, "refractive_index": 1.74, "principal_refractive_indices": [1.726, 1.732, 1.769], "birefringence": 0.042, "reflectance_below_the_gap": 0.073, "electronic_polarisability_Å3_per_formula_unit": 9.24, "electronic_permittivity_tensor": [[2.98, 0, 0], [0, 3.0, 0], [0, 0, 3.13]], "born_charges_e": [{"site": "Ca", "mean": 2.44, "tensor": [[2.62, 0, 0], [0, 2.45, -0.1], [0, -0.05, 2.24]]}, {"site": "Ga", "mean": 2.66, "tensor": [[2.55, 0.11, -0.1], [0.03, 2.6, 0.25], [0.17, -0.17, 2.84]]}, {"site": "O1", "mean": -1.95, "tensor": [[-1.64, -0.46, 0], [-0.46, -2.49, 0], [0, 0, -1.71]]}, {"site": "O2", "mean": -1.96, "tensor": [[-2.62, 0, 0], [0, -1.65, -0.18], [0, -0.1, -1.59]]}, {"site": "O3", "mean": -1.93, "tensor": [[-1.73, 0.43, 0.17], [0.39, -1.75, -0.14], [0.03, -0.05, -2.31]]}]}, "measured": ["Measured on Ca(GaO2)2 (phase not stated): refractive index 1.778 (at 589 nm, greatest principal value).", "Measured on Ca(GaO2)2 (phase not stated): refractive index 1.751 (at 589 nm, least principal value)."], "ground_state": {"method": "r²SCAN", "program": "dft", "energy_above_hull_meV_per_atom": 53, "magnetic_order": "none"}, "notes_on_the_results": {"notes": ["The structure's stability wasn't tested in HSE06. In r²SCAN a vibration at Γ is imaginary, at 52i cm⁻¹.", "The remaining notes are on the crystal's structure and ground state.", "The crystal lies 53 meV per atom above another structure of this formula, a measured one (COD 2002270) in space group Pna2_1."]}, "run_times": {"this_property": ["HSE06 single point (14 atoms, 18 k-points): 28 s on 16 vCPUs (Intel Xeon).", "HSE06 DFPT permittivity and Born charges with their ground state (14 atoms, 18 k-points, further k-points of its own for the field's response): 56 s on 16 vCPUs (Intel Xeon).", "Together these used 22 vCPU-minutes."]}}